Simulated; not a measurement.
{"formula": "NiTeO4", "space_group": "Imma", "property": "electric field gradients and quadrupole couplings", "method": {"name": "r²SCAN+U (U = 2.4 eV on Ni)", "program": "our DFT code", "known_error": "In our tests on 74 crystals, none a known magnet or with a U, 83 quadrupole couplings lay typically 10% from the measured ones, but small ones can be far off, and in four salts with nearly degenerate d orbitals Fe's Mössbauer splittings were mostly 1.6 to 3 times too large."}, "notes": ["The gradients are for atoms at rest. Vzz is the tensor's principal value of largest size. A coupling is the size of eQVzz/h, for the isotope's tabulated quadrupole moment Q (Stone, IAEA, INDC(NDS)-0833, 2021). A site's number counts its element's sites in the structure's order.", "Spin–orbit coupling is left out, which can move the gradients at and beside Te. In our tests it moved some heavy elements' by next to nothing, and Bi's in Bi₂Se₃ by over half.", "The gradient at Ni is less sure than the known error says. In our repeats of gradients over 0.3 × 10²¹ V/m² that passed our other checks, our DFT code's and VASP's sizes differed by over a quarter at 17 of 48 sites of Ni and 12 of 44 of Ir, against 4% of all others.", "The gradients are those of the magnetic state, whose order, uneven filling of the orbitals or slight distortion can give a site a gradient or an asymmetry that the structure's symmetry forbids. Where it makes a site's atoms differ, the largest is given. An NQR line leaves out the hyperfine field of that order, which would split it.", "The remaining notes are on the crystal's structure and ground state.", "In our tests on oxides of divalent Mn or Ni, the gap in r²SCAN with a U was mostly too narrow, by up to 1.8 eV.", "r²SCAN+U can choose the wrong magnetic order, or give one to a crystal that really has none."], "caution": "Some of these results are doubtful; see the notes after them.", "structure": {"cell": {"a": 6.013, "b": 6.079, "c": 8.602}, "sites": [["Ni", "4c", 0.25, 0.25, 0.25], ["Te", "4a", 0, 0, 0], ["O", "8h", 0, 0.0224, 0.2174], ["O", "8i", 0.2192, 0.25, 0.0024]], "relaxed_in": "r²SCAN+U (U = 2.4 eV on Ni)", "starting_structure": "a calculated one from the Alexandria database"}, "values": {"sites": {"Ni": {"Vzz_1e21_V_per_m2": 5.81, "asymmetry": 0.08, "isotope": "61Ni", "quadrupole_coupling_size_MHz": 22.8, "highest_NQR_line_MHz": 11.4}, "Te": {"Vzz_1e21_V_per_m2": -26.8, "asymmetry": 0.5}, "O1": {"Vzz_1e21_V_per_m2": 13.6, "asymmetry": 0.32, "Vzz_axis": "towards a neighbouring Te", "isotope": "17O", "quadrupole_coupling_size_MHz": 8.4, "highest_NQR_line_MHz": 2.47}, "O2": {"Vzz_1e21_V_per_m2": -10.3, "asymmetry": 0.95, "Vzz_axis": "at 78° to its shortest bond (to Te)", "isotope": "17O", "quadrupole_coupling_size_MHz": 6.4, "highest_NQR_line_MHz": 1.7}}}, "ground_state": {"method": "r²SCAN+U", "program": "our DFT code", "energy_above_hull_meV_per_atom": 169, "magnetic_order": "antiferromagnetic"}, "notes_on_the_results": {"notes": ["By Löwdin's projections, O1's p orbital along the axis of Vzz holds 1.45 electrons, and the two across it 1.80 each on average; O2's p orbital along the axis of Vzz holds 1.84 electrons, and the two across it 1.58 each on average. These counts move charge from anions to cations, so they compare only between sites with like neighbours, and to about 0.03 electron. In our tests such counts followed large changes of a gradient, but not always those of about 10%.", "Where the asymmetry is near 1, Vzz's sign and axis say little.", "The remaining notes are on the crystal's structure and ground state.", "The crystal lies 169 meV per atom above another structure of this formula, one from the Materials Project in space group P2_1/c."]}, "run_times": {"this_property": ["Our DFT code, r²SCAN+U single point with electric field gradients (24 atoms, 108 k-points, spin-polarised): 41 s on 16 vCPUs (AMD EPYC).", "Our DFT code, r²SCAN+U single point (24 atoms, 108 k-points, spin-polarised): 41 s on 16 vCPUs (AMD EPYC).", "Together these used 22 vCPU-minutes."]}}